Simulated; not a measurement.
{"formula": "La2ZnPdO6", "space_group": "P2_1/c", "property": "point defect", "of": {"defect": "Al on Zn's site"}, "method": {"name": "DD-RSH-CAM supercell at one k-point, with the atoms held where r²SCAN left them after a search in PBEsol, and corrected for its size", "program": "VASP 6.6.1, with our DFT code for the band gap and the permittivities, and pydefect 0.10.1 for the correction", "known_error": "Seventeen donors' levels were 0.19 eV from measured ones on average, but the six deeper than 0.1 eV were 0.4 off and the worst 1.7."}, "notes": ["Charges from +1 to −1 were calculated, in a supercell of 80 atoms whose images lie 11.2 Å apart. There, at one mean-value k-point, away from Γ, VASP relaxed eight defect structures with PBEsol, and then, with r²SCAN, the best at each charge that the defect held. A relaxation stops, often at its first step in the second functional, once it is predicted to gain under 4 meV more in the first or 8 meV in the second, and that gain is counted. One that runs out of steps may have up to 50 meV left. The size correction (after Kumagai and Oba) uses a static permittivity of 22 to 23 by axis.", "VASP then ran DD-RSH-CAM on three of the defect's structures and on the perfect cell, with the atoms held. Those are the states that were stable in r²SCAN or might become so, and the hybrid hasn't tested any other charge. The valence-band top is the perfect cell's highest level, moved by r²SCAN's step from its k-point to the true top, and the gap of 3.7 eV is DD-RSH-CAM's by our DFT code. DD-RSH-CAM's share of exact exchange falls from 100% at short range to 15% at long range, which is the inverse of the crystal's electronic permittivity, and is half way between at 0.3 Å. Where a band edge is made of d levels whose shell isn't full, DD-RSH-CAM's gap can be far too wide: by 1 to 3 eV in the monoxides from MnO to NiO (Liu et al., 2020, J. Phys.: Condens. Matter 32, 015502). In our tests it is 0.7 eV too wide in TiO₂, whose shell is empty, and in LiCoO₂, whose cobalt has no moment, it is 6.5 eV where HSE06 gives 4.2.", "Only the nearest neighbours are listed, so longer bonds may be left out.", "The remaining notes are on the crystal's structure and ground state.", "The gap of an oxide of Zn, Cd, In or tetravalent Sn in r²SCAN is often half the real one."], "caution": "Some of these results are doubtful; see the notes after them.", "structure": {"cell": {"a": 5.583, "b": 5.652, "c": 9.673, "beta": 125.22}, "sites": [["La", "4e", 0.2594, 0.0451, 0.7496], ["Zn", "2a", 0, 0, 0], ["Pd", "2d", 0.5, 0, 0.5], ["O", "4e", 0.169, 0.0186, 0.253], ["O", "4e", 0.2573, 0.7064, 0.0448], ["O", "4e", 0.3409, 0.213, 0.0456]], "relaxed_in": "r²SCAN", "starting_structure": "a calculated one from the Alexandria database"}, "values": {"host_band_gap_eV": 3.66, "stable_charges": [1, 0], "further_charges_may_be_stable": true, "transition_levels": [{"charges": "+1/0", "above_valence_band_eV": 2.45, "below_conduction_band_eV": 1.22}]}, "ground_state": {"method": "r²SCAN", "program": "our DFT code", "energy_above_hull_meV_per_atom": 0, "magnetic_order": "none"}, "notes_on_the_results": {"notes": ["As the Fermi level rises through the gap, the defect's charge goes from +1 to 0. (+1/0) lies 2.45 eV above the valence-band top and 1.22 eV below the conduction-band bottom. No negative state was found to be stable in the gap (but no starting structure put a second electron into the first one's distortion).", "Counting from the valence-band top, the study from r²SCAN's energies, in HSE06's gap of 2.9 eV, has (+1/0) at 2.36 eV. That puts (+1/0) 0.58 eV below HSE06's conduction-band bottom. That study's energy at a charge of 0 isn't plain r²SCAN's, whose self-interaction tends to spread a carrier. The trapped electron's energy is taken from its orbital, as calculated in the same structure without that carrier. Not all of that study's levels are settled.", "At a charge of +1, it has 6 O at 1.95 Å, where Zn had 6 O at 2.07 Å. At a charge of 0, with one unpaired electron and 63% of the atoms' spin on one Pd, it has 6 O at 1.85 to 1.98 Å, where Zn had 6 O at 2.07 Å.", "At a charge of 0, DD-RSH-CAM leaves a force of 1.0 eV/Å, net of any in the perfect cell, on an atom, so that state might gain up to some tenths of an eV by relaxing. With self-interaction taken out, the study in r²SCAN traps an electron 0.58 eV from the conduction-band bottom, at a charge of 0. Methods can differ by half an eV or more on such a carrier, even on one structure.", "At a charge of −1 the extra electrons spread widely from each of the search's usual starting structures that settled in PBEsol, whose conduction band lies too low. So three distorted starting structures were relaxed again at a k-point where that band lies 0.17 eV higher. None gave a settled structure with those electrons localised in the gap. A DX centre isn't ruled out."]}, "run_times": {"this_property": ["Our DFT code, r²SCAN DFPT permittivity and Born charges with their ground state (20 atoms, 75 k-points, further k-points of its own for the field's response): 30 s on 16 vCPUs (AMD EPYC).", "Our DFT code, RPA@r²SCAN dielectric matrix at one q-point with its ground state (20 atoms, 2 k-points, 1,040 empty bands, 150 eV screening cutoff): 19 s on 16 vCPUs (Intel Xeon).", "Our DFT code, DD-RSH-CAM single point (20 atoms, 32 k-points): 2.0 min on 16 vCPUs (Intel Xeon).", "Our DFT code, r²SCAN single point (20 atoms, 36 k-points): 16 s on 4 vCPUs (Intel Xeon).", "Our DFT code, HSE06 single point (20 atoms, 32 k-points): 1.9 min on 16 vCPUs (Intel Xeon).", "Our DFT code, r²SCAN single point with band energies (20 atoms, 72 k-points, bands at 4 k-points): 24 s on 4 vCPUs (Intel Xeon).", "Our DFT code, r²SCAN DFPT Γ-point phonons, permittivity and Born charges with their ground state (20 atoms, 75 k-points, further k-points of its own for the field's response): 82 s on 16 vCPUs (Intel Xeon).", "pydefect, finite-size charge corrections, 13 runs: 1 to 3 s each on 4 vCPUs (AMD EPYC), summing to 26 s.", "Its runs, timed or not, include those on the perfect crystal, and the semilocal search for the defect's structures."]}}